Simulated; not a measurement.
{"formula": "Y6Si2Te3Se", "space_group": "C2/m", "property": "plasma frequency and Fermi velocity", "method": {"name": "r²SCAN+rVV10", "program": "The DFT code and BoltzTraP2 26.3.1", "known_error": "In our tests on 28 metals, its plasma frequencies missed the measured ones by 13% in the median and were mostly too high, most of all in the magnets Fe and FeSn, at 1.7 and 2.6 times the measured."}, "notes": ["BoltzTraP2 interpolated the bands from 481 irreducible k-points. The sums over the Fermi surface are at 300 K, without spin–orbit coupling. The plasma frequency is Drude's, unscreened. All electrons are taken to have one mean free path λ, which isn't calculated. Correlations that make electrons heavier are left out."], "structure": {"cell": {"a": 18.576, "b": 4.195, "c": 8.553, "beta": 104.64}, "sites": [["Y", "4i", 0.1649, 0, 0.6082], ["Y", "4i", 0.1737, 0, 0.0661], ["Y", "4i", 0.4884, 0, 0.2563], ["Si", "4i", 0.3334, 0, 0.1676], ["Te", "2a", 0, 0, 0], ["Te", "4i", 0.337, 0, 0.6651], ["Se", "2c", 0, 0, 0.5]], "relaxed_in": "r²SCAN+rVV10", "starting_structure": "a calculated one from the Alexandria database"}, "values": {"plasma_frequency_eV": 3.45, "rms_fermi_velocity_1e5_m_per_s": 6.06, "resistivity_times_mean_free_path_1e-16_ohm_m2": 26.1, "lowest_plasma_frequency_eV": 2.87, "highest_plasma_frequency_eV": 3.86, "resistivity_times_mean_free_path_along_best_axis_1e-16_ohm_m2": 21.5, "resistivity_times_mean_free_path_along_worst_axis_1e-16_ohm_m2": 35.7}, "ground_state": {"method": "r²SCAN+rVV10", "program": "dft", "energy_above_hull_meV_per_atom": 11, "magnetic_order": "none"}, "notes_on_the_results": {"notes": ["The plasma frequency is 3.86 eV along b, 3.55 at 15° from [101] and 2.87 at 27° from c, with a root mean square of 3.45. On their own k-mesh, these sums have 0.33 states per eV and atom at the Fermi level.", "The resistivity times λ is 21.5 × 10⁻¹⁶ Ω m² along b, 24.9 at 17° from [101] and 35.7 at 25° from [10−1], with a harmonic mean of 26.1."]}, "run_times": {"this_property": ["r²SCAN+rVV10 single point with band energies, 5 runs (12 atoms, 160 k-points): from 14 s (bands at 80 k-points) to 30 s (bands at 481 k-points) on 16 vCPUs (AMD EPYC), summing to 1.9 min.", "BoltzTraP2, band interpolation and Boltzmann transport, 3 runs (12 atoms, 3 bands): from 3 s (80 irreducible k-points) to 3 s (481 irreducible k-points) on 4 vCPUs (AMD EPYC), summing to 9 s.", "Together these used 32 vCPU-minutes."]}}